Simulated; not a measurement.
{"formula": "C20H22Cl2CuN2O2", "space_group": "P-1", "property": "band gap", "method": {"name": "HSE06, without phonons or spin–orbit coupling", "program": "dft", "known_error": "In our tests on nine magnetic oxides of copper, HSE06's gap was always wider than the measured one, by 1.4 eV on average."}, "notes": ["The least direct gap is taken within one spin.", "Excitations within a partly filled d shell can absorb light far below this gap.", "Coordinates of k are in the reciprocal axes of the conventional cell.", "The remaining notes are on the crystal's structure and ground state.", "r²SCAN binds monovalent Cu in oxides too weakly against divalent Cu and the metal, by about 0.1 eV for each Cu atom in our test against measurement. So it makes Cu₂O unstable against CuO and Cu, though the real one is stable.", "r²SCAN+rVV10 can choose the wrong magnetic order, or give one to a crystal that really has none."], "caution": "The crystal's structure or ground state is in some doubt; see the notes after the results.", "structure": {"cell": {"a": 7.01, "b": 8.431, "c": 8.95, "alpha": 63.59, "beta": 81.7, "gamma": 73.41}, "sites": [["N", "2i", 0.2285, 0.8391, 0.1546], ["H", "2i", 0.0091, 0.5355, 0.6146], ["H", "2i", 0.1049, 0.5316, 0.8702], ["H", "2i", 0.2459, 0.6201, 0.1045], ["H", "2i", 0.3359, 0.9103, 0.5336], ["H", "2i", 0.3595, 0.4883, 0.4023], ["H", "2i", 0.377, 0.7665, 0.3658], ["H", "2i", 0.4046, 0.2037, 0.982], ["H", "2i", 0.4181, 0.8309, 0.8769], ["H", "2i", 0.4117, 0.3852, 0.0282], ["H", "2i", 0.4161, 0.4422, 0.6781], ["H", "2i", 0.4795, 0.5995, 0.729], ["Cu", "1a", 0, 0, 0], ["C", "2i", 0.0111, 0.6547, 0.7807], ["C", "2i", 0.0436, 0.3433, 0.3622], ["C", "2i", 0.0541, 0.1897, 0.1846], ["C", "2i", 0.168, 0.1855, 0.4754], ["C", "2i", 0.1822, 0.0312, 0.3016], ["C", "2i", 0.2382, 0.032, 0.4457], ["C", "2i", 0.2667, 0.8699, 0.2745], ["C", "2i", 0.3505, 0.6727, 0.1377], ["C", "2i", 0.4593, 0.5227, 0.2933], ["C", "2i", 0.4963, 0.7326, 0.9917], ["O", "2i", 0.0005, 0.8014, 0.9518], ["Cl", "2i", 0.2314, 0.183, 0.6583]], "relaxed_in": "r²SCAN+rVV10", "starting_structure": "a measured one from the Crystallography Open Database"}, "values": {"band_gap_eV": 2.96, "gap_type": "indirect, but nearly direct", "valence_top_at": "Γ", "conduction_bottom_at": "zone-boundary point k = (0, 0.5, 0)", "least_direct_gap_eV": 2.98, "least_direct_gap_at": "Γ", "sizes_of_the_largest_moments_within_atomic_spheres_μB": {"Cu": 0.7}}, "ground_state": {"method": "r²SCAN+rVV10", "program": "dft", "energy_above_hull_meV_per_atom": 227, "band_gap_eV": 1.56, "magnetic_order": "ferromagnetic", "kind_of_order_is_decided_in_this_method": false}, "notes_on_the_results": {"notes": ["Both edges belong to the minority spin.", "The remaining notes are on the crystal's structure and ground state.", "Its volume ends 7% smaller than in the measured structure from which it began. The calculation leaves out thermal and zero-point expansion.", "The magnetic order is undecided, since the lowest states are too close to rank with confidence. The spins lie 7.0 Å or more apart and hardly couple, so they would be paramagnetic at all but the lowest temperatures.", "The gap depends on the order: in r²SCAN+rVV10 and on the same k-points, another state, with opposed spins and no net moment, has a gap that is 0.07 eV wider."]}, "run_times": {"this_property": ["HSE06 single point with band energies (49 atoms, 18 k-points, bands at 7 k-points, spin-polarised): 84 s on 16 vCPUs (Intel Xeon)."]}}